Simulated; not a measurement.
{"formula": "La2Ir4As3P", "space_group": "P-4m2", "property": "Mössbauer parameters", "of": {"nucleus": "193Ir"}, "method": {"name": "r²SCAN", "program": "dft", "known_error": "These runs use's own PAW data, which differ from the ground state's."}, "notes": ["Spin–orbit coupling is left out, which can move the gradients at and beside Ir. In our tests it moved some heavy elements' by next to nothing, and Bi's in Bi₂Se₃ by over half.", "The line was fitted to shifts from −2.26 to +0.26 mm/s, so one outside that range may be further off."], "caution": "Some of these results are doubtful; see the notes after them.", "structure": {"cell": {"a": 4.295, "c": 9.916}, "sites": [["La", "2g", 0, 0.5, 0.2586], ["Ir", "1a", 0, 0, 0], ["Ir", "1b", 0.5, 0.5, 0], ["Ir", "2g", 0, 0.5, 0.6085], ["As", "1c", 0.5, 0.5, 0.5], ["As", "2g", 0, 0.5, 0.8596], ["P", "1d", 0, 0, 0.5]], "relaxed_in": "r²SCAN", "starting_structure": "a calculated one from the Alexandria database"}, "values": {"sites": {"Ir1": {"isomer_shift_mm_per_s": -1.25, "quadrupole_splitting_mm_per_s": -3.06, "Vzz_1e21_V_per_m2": -19.9, "asymmetry": 0, "Vzz_axis": "along c"}, "Ir2": {"isomer_shift_mm_per_s": -1.25, "quadrupole_splitting_mm_per_s": -3.09, "Vzz_1e21_V_per_m2": -20.0, "asymmetry": 0, "Vzz_axis": "along c"}, "Ir3": {"isomer_shift_mm_per_s": 0.32, "quadrupole_splitting_mm_per_s": 0.18, "Vzz_1e21_V_per_m2": 1.12, "asymmetry": 0.37, "Vzz_axis": "at right angles to c"}}, "mean_isomer_shift_mm_per_s": -0.46}, "ground_state": {"method": "r²SCAN", "program": "dft", "energy_above_hull_meV_per_atom": 15, "magnetic_order": "none"}, "notes_on_the_results": {"notes": ["The parameters are for atoms at rest. Velocities are for the γ ray of 73 keV. The splitting has the sign of eQVzz, for the ground level's tabulated quadrupole moment Q of +751 mb (Stone, IAEA, INDC(NDS)-0833, 2021). A site's number counts its element's sites in the structure's order.", "At Ir3, a coarser mesh of k-points changes the quadrupole splitting by 0.01 mm/s.", "By Löwdin's projections in the DFT code, Ir1's d orbitals hold 8.07 electrons, and dxy + dx²−y² − (dxz + dyz)/2 − dz² is −0.19, with z along the axis of Vzz; Ir2's d orbitals hold 8.07 electrons, and dxy + dx²−y² − (dxz + dyz)/2 − dz² is −0.19, with z along the axis of Vzz; Ir3's d orbitals hold 8.06 electrons, and dxy + dx²−y² − (dxz + dyz)/2 − dz² is +0.10, with z along the axis of Vzz. These counts move charge from anions to cations, so they compare only between sites with like neighbours, and to about 0.03 electron. A positive imbalance makes Vzz more positive, but uneven p orbitals, which aren't counted, often outweigh it.", "The isomer shift is against Ir metal, from the density at the nucleus by a straight line that is fitted to the measured shifts of 7 sites. So few sites make the known error itself unsure, and five of them are complex ions, which we calculated in salts of our own choice."]}, "run_times": {"this_property": ["r²SCAN single point with electric field gradients (10 atoms, 2,250 k-points): 4.6 min on 4 vCPUs (Intel Xeon).", "r²SCAN single point with electric field gradients on a coarser k-mesh as a check (10 atoms, 1,024 k-points): 2.4 min on 4 vCPUs (Intel Xeon).", "r²SCAN single point (10 atoms, 486 k-points): 47 s on 4 vCPUs (AMD EPYC).", "Together these used 31 vCPU-minutes."]}}